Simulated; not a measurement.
{"material": "amorphous InTaO₄ on monolayer MoS₂", "family": "amorphous insulators on monolayer channels", "design": {"channel": "MoS2", "host": "In", "guest": "Ta", "share": 0.5, "nitrogen": 0}, "what": "one periodic stack of amorphous InTaO₄ and monolayer MoS₂, with two interfaces", "formula": "In19Mo12Ta19H8O80S24", "method": "A stack is periodic, with one perfect trigonal prismatic sheet of 12 formula units between the two faces of a film of the insulator. The film was melted and quenched alone by the learned potential PET-MAD, with every mass set to 25 u, and four hydrogens on each face, which extra anions balance (two H₂O in an oxide). Restraints kept it within 21 Å, the anions apart, and each hydrogen on an anion near its face. That potential, with D3's dispersion, laid the sheet on the film and set the stack's height. Then r²SCAN+rVV10 relaxed its atoms for up to about eight steps at Γ, and r²SCAN at one other k-point lined up the sheet and the film's middle by the potentials at their atoms. The insulator's edges are medians over 6 cells of the glass alone, which PET-MAD quenched and r²SCAN relaxed. They are from PBE0 with 1/ε∞ of exact exchange, in one snapshot of PET-MAD's zero-point and 300 K vibrations. The sheet is cut from the 2H crystal, as r²SCAN+rVV10 relaxes that. Its edges are the free sheet's in HSE06, each moved as spin–orbit coupling moves r²SCAN's. The code is our DFT code, but for the crystal, the spin–orbit shifts and the glass's ε∞, which are VASP's.", "check_against_measurements": {"summary": "This method failed its check, against 20 barriers for holes by photoemission on MoS₂ and WS₂ of one or more layers. A change of insulator was 1.31 eV off (root mean square), where 0.5 was allowed and predicting no change gives 1.28. The values were 1.0 eV off, and the worst, one each of TiO₂ and ZnO, 2.5 eV. Three changes of channel on silica were 0.95 eV off, against 0.57. Six conduction edges by internal photoemission were from 0.4 eV too low to 1.4 eV too high. These figures are from before hydrogen was tethered to the anions in the melt. The channel's gap, which the barrier for electrons subtracts, is unchecked, as are the density, the permittivity and the bonds.", "properties": {}}, "caveats": ["The barriers rest on the dipoles of the film's faces, which the potential and the assumed amount of hydrogen set, and the standard errors leave that out. The potential feels no long-range field, and nothing keeps a film unpolarised. So a stack's barriers are for the film's middle, between faces whose own can differ by 2 eV. An insulator that is grown on a sheet may meet it quite differently, and its screening of the sheet's gap isn't included.", "A stack has a gap if r²SCAN gives it over 0.3 eV at its one k-point. The others are averaged in, and the mean is unsound if they are the majority.", "By our own rule, a cell is partly crystallised if its cations' strongest Bragg peak is over half a perfect crystal's. Glassy ones have 0.15 to 0.4 of it, and some lie between.", "The hybrid's gaps of these glasses can miss those of real films by about 2 eV either way. Silica's is 9.9 eV against a measured 8.9 (Afanas'ev and Stesmans, 2000).", "The quick quench leaves defects in some films, such as molecules of water, or silicon with under four anions."], "this_stack": {"electron_barrier_ev": 0.432, "hole_barrier_ev": 2.196, "r2scan_gap_at_one_k_point_ev": 1.992}, "mean_of_all_stacks": {"electron_barrier_ev": 0.655, "hole_barrier_ev": 1.969, "percent_with_a_gap": 100.0}, "partly_crystallised": false, "strongest_bragg_peak_of_the_cations": 0.231, "closest_pair_across_without_hydrogen": {"atoms": "S–O", "angstrom": 2.93}, "hydrogens_on_no_anion": 0, "oxygens_with_two_or_more_hydrogens": 1, "quench_ps": 15.0, "structure_from_learned_potential": {"lattice_angstrom": [[11.0, 0.0, 0.0], [-5.5, 9.526, 0.0], [0.0, 0.0, 24.033]], "sites_fractional": [["Mo", 0.2038, 0.7068, 0.0567], ["S", 0.8704, 0.374, 0.9931], ["S", 0.8705, 0.3728, 0.1213], ["Mo", 0.3706, 0.0402, 0.0568], ["S", 0.0373, 0.7069, 0.9919], ["S", 0.0386, 0.7108, 0.1208], ["Mo", 0.2042, 0.2067, 0.0572], ["S", 0.8718, 0.875, 0.9939], ["S", 0.8715, 0.8744, 0.1216], ["Mo", 0.3699, 0.5401, 0.0573], ["S", 0.0378, 0.2076, 0.9928], ["S", 0.0377, 0.2072, 0.1221], ["Mo", 0.5368, 0.8732, 0.057], ["S", 0.2039, 0.5395, 0.9921], ["S", 0.2042, 0.5409, 0.1219], ["Mo", 0.5375, 0.3733, 0.0576], ["S", 0.2052, 0.0413, 0.992], ["S", 0.2045, 0.0402, 0.1216], ["Mo", 0.7032, 0.7065, 0.0576], ["S", 0.3717, 0.3741, 0.9927], ["S", 0.3704, 0.374, 0.1221], ["Mo", 0.8707, 0.0414, 0.0574], ["S", 0.536, 0.706, 0.9932], ["S", 0.5361, 0.707, 0.122], ["Mo", 0.7021, 0.2056, 0.0571], ["S", 0.3711, 0.8735, 0.9918], ["S", 0.3704, 0.8736, 0.1215], ["Mo", 0.8714, 0.542, 0.0575], ["S", 0.5366, 0.2071, 0.9926], ["S", 0.5361, 0.2057, 0.122], ["Mo", 0.0394, 0.8748, 0.0566], ["S", 0.705, 0.5408, 0.9931], ["S", 0.7042, 0.5414, 0.1223], ["Mo", 0.0385, 0.3739, 0.0573], ["S", 0.7037, 0.0398, 0.9922], ["S", 0.703, 0.04, 0.1218], ["Ta", 0.4633, 0.5619, 0.416], ["Ta", 0.0074, 0.2518, 0.3265], ["O", 0.806, 0.8237, 0.7781], ["O", 0.8097, 0.7958, 0.6105], ["O", 0.7835, 0.5869, 0.6489], ["In", 0.8399, 0.3186, 0.5779], ["O", 0.0054, 0.3375, 0.2593], ["O", 0.228, 0.6849, 0.2917], ["Ta", 0.8111, 0.643, 0.5632], ["Ta", 0.4747, 0.6225, 0.5914], ["Ta", 0.9817, 0.0298, 0.5068], ["O", 0.0085, 0.7127, 0.5781], ["In", 0.4229, 0.8082, 0.3181], ["Ta", 0.7374, 0.4309, 0.7056], ["O", 0.5575, 0.4703, 0.4333], ["O", 0.6384, 0.215, 0.4339], ["O", 0.5403, 0.935, 0.4957], ["O", 0.1059, 0.2269, 0.5119], ["O", 0.0813, 0.4145, 0.7749], ["In", 0.1495, 0.637, 0.5892], ["O", 0.3103, 0.619, 0.6356], ["O", 0.2161, 0.3383, 0.8716], ["In", 0.1165, 0.933, 0.6212], ["Ta", 0.7251, 0.0948, 0.4721], ["O", 0.1803, 0.6696, 0.8426], ["O", 0.8824, 0.82, 0.5119], ["O", 0.3261, 0.169, 0.4058], ["O", 0.9178, 0.5236, 0.3255], ["O", 0.7156, 0.7846, 0.883], ["O", 0.6122, 0.5918, 0.5557], ["In", 0.6408, 0.3772, 0.4798], ["O", 0.0464, 0.3865, 0.3855], ["O", 0.0269, 0.5795, 0.2201], ["O", 0.981, 0.8599, 0.6929], ["In", 0.7519, 0.9569, 0.83], ["O", 0.3804, 0.4407, 0.7501], ["Ta", 0.7859, 0.968, 0.6138], ["O", 0.8373, 0.7898, 0.3782], ["O", 0.0945, 0.3123, 0.6782], ["O", 0.6519, 0.1481, 0.5461], ["O", 0.4299, 0.2408, 0.8005], ["O", 0.4143, 0.6571, 0.5196], ["In", 0.9789, 0.0154, 0.7388], ["O", 0.3474, 0.7108, 0.7453], ["O", 0.9898, 0.0472, 0.5956], ["O", 0.808, 0.0317, 0.5335], ["O", 0.5727, 0.6545, 0.6648], ["O", 0.9068, 0.6023, 0.8638], ["In", 0.1405, 0.2757, 0.6006], ["O", 0.7753, 0.9231, 0.6909], ["In", 0.4386, 0.2713, 0.5999], ["O", 0.9342, 0.0908, 0.8731], ["O", 0.828, 0.5938, 0.4782], ["O", 0.3189, 0.9299, 0.4597], ["In", 0.0949, 0.4021, 0.4776], ["O", 0.5645, 0.3011, 0.3301], ["Ta", 0.7401, 0.8993, 0.3717], ["O", 0.8877, 0.0568, 0.3296], ["O", 0.8718, 0.2842, 0.4866], ["O", 0.4043, 0.067, 0.6005], ["O", 0.2406, 0.1542, 0.651], ["Ta", 0.6173, 0.1743, 0.3537], ["In", 0.2513, 0.4991, 0.7139], ["O", 0.1611, 0.0232, 0.5385], ["O", 0.3177, 0.1235, 0.2761], ["O", 0.1402, 0.1752, 0.7787], ["O", 0.6634, 0.0268, 0.3946], ["O", 0.5184, 0.9551, 0.6602], ["O", 0.7865, 0.2428, 0.3161], ["Ta", 0.3571, 0.86, 0.7025], ["O", 0.0716, 0.9744, 0.4442], ["O", 0.8173, 0.149, 0.6339], ["O", 0.3713, 0.9869, 0.7544], ["In", 0.4084, 0.4086, 0.8344], ["O", 0.9545, 0.3562, 0.8648], ["O", 0.434, 0.5107, 0.3419], ["O", 0.866, 0.037, 0.4411], ["O", 0.3607, 0.4154, 0.5957], ["O", 0.5931, 0.8456, 0.5906], ["O", 0.325, 0.8228, 0.5573], ["O", 0.6173, 0.8331, 0.3123], ["O", 0.7129, 0.3804, 0.2305], ["O", 0.1994, 0.8053, 0.6589], ["O", 0.4697, 0.0159, 0.3187], ["O", 0.9073, 0.5149, 0.7582], ["In", 0.1179, 0.6024, 0.364], ["O", 0.6505, 0.2617, 0.8721], ["Ta", 0.7581, 0.728, 0.6927], ["Ta", 0.8899, 0.4287, 0.2617], ["O", 0.3425, 0.7125, 0.4002], ["O", 0.7296, 0.4304, 0.5601], ["Ta", 0.9998, 0.5244, 0.8258], ["O", 0.603, 0.4786, 0.8712], ["O", 0.1705, 0.2523, 0.3188], ["O", 0.6034, 0.7603, 0.4232], ["O", 0.8682, 0.4099, 0.6576], ["O", 0.7065, 0.571, 0.7473], ["O", 0.8784, 0.1274, 0.7725], ["O", 0.2883, 0.4505, 0.4458], ["O", 0.5467, 0.3316, 0.676], ["Ta", 0.9359, 0.7667, 0.4361], ["In", 0.3724, 0.2978, 0.3375], ["In", 0.5496, 0.1423, 0.8035], ["O", 0.7, 0.2547, 0.741], ["O", 0.0624, 0.4202, 0.5699], ["Ta", 0.3491, 0.7664, 0.4774], ["Ta", 0.0497, 0.2546, 0.8331], ["O", 0.4551, 0.6229, 0.8552], ["O", 0.0656, 0.7322, 0.4059], ["In", 0.7682, 0.6537, 0.8318], ["In", 0.3363, 0.239, 0.7271], ["In", 0.3863, 0.7564, 0.8314], ["O", 0.434, 0.2319, 0.5127], ["Ta", 0.2844, 0.075, 0.4718], ["O", 0.1611, 0.6224, 0.4904], ["O", 0.561, 0.9528, 0.8281], ["In", 0.8995, 0.2718, 0.7116], ["Ta", 0.5005, 0.9786, 0.5793], ["H", 0.2177, 0.0602, 0.2765], ["H", 0.1185, 0.6365, 0.2408], ["H", 0.3641, 0.0705, 0.2889], ["H", 0.6366, 0.3555, 0.2568], ["H", 0.5383, 0.6709, 0.879], ["H", 0.6265, 0.4016, 0.8727], ["H", 0.7429, 0.2742, 0.8786], ["H", 0.7708, 0.82, 0.9168]]}, "structure_after_r2scan": {"lattice_angstrom": [[11.0, 0.0, 0.0], [-5.5, 9.526, 0.0], [0.0, 0.0, 24.033]], "sites_fractional": [["Mo", 0.2113, 0.7501, 0.0568], ["S", 0.8777, 0.418, 0.9921], ["S", 0.8763, 0.4138, 0.1212], ["Mo", 0.3777, 0.0839, 0.0563], ["S", 0.0444, 0.75, 0.992], ["S", 0.0462, 0.7522, 0.1219], ["Mo", 0.2115, 0.2505, 0.0568], ["S", 0.8783, 0.9171, 0.9937], ["S", 0.8792, 0.9184, 0.1224], ["Mo", 0.3776, 0.5835, 0.0571], ["S", 0.0447, 0.2507, 0.9921], ["S", 0.0454, 0.2507, 0.122], ["Mo", 0.5448, 0.9173, 0.057], ["S", 0.2114, 0.5833, 0.9916], ["S", 0.2113, 0.5836, 0.1219], ["Mo", 0.5451, 0.4172, 0.0575], ["S", 0.211, 0.084, 0.9914], ["S", 0.2121, 0.0842, 0.1218], ["Mo", 0.7111, 0.7501, 0.0582], ["S", 0.3793, 0.4176, 0.9921], ["S", 0.3777, 0.4169, 0.1221], ["Mo", 0.8781, 0.0849, 0.0571], ["S", 0.5446, 0.7502, 0.9927], ["S", 0.5436, 0.7505, 0.1224], ["Mo", 0.7098, 0.2494, 0.0563], ["S", 0.3782, 0.9165, 0.9915], ["S", 0.3778, 0.9174, 0.1217], ["Mo", 0.8785, 0.5843, 0.0578], ["S", 0.5439, 0.2515, 0.9916], ["S", 0.5432, 0.2486, 0.1216], ["Mo", 0.0458, 0.9174, 0.057], ["S", 0.7127, 0.5848, 0.9932], ["S", 0.7115, 0.5835, 0.1231], ["Mo", 0.0449, 0.4169, 0.0569], ["S", 0.7115, 0.0834, 0.9914], ["S", 0.711, 0.0843, 0.122], ["Ta", 0.4567, 0.5549, 0.4196], ["Ta", 0.0018, 0.2453, 0.3252], ["O", 0.8043, 0.8075, 0.777], ["O", 0.8047, 0.7816, 0.6099], ["O", 0.7807, 0.5726, 0.6485], ["In", 0.8362, 0.304, 0.5783], ["O", 0.0034, 0.3378, 0.2591], ["O", 0.2261, 0.6781, 0.2929], ["Ta", 0.8091, 0.6303, 0.5628], ["Ta", 0.4706, 0.6069, 0.5903], ["Ta", 0.9763, 0.0167, 0.507], ["O", 0.0075, 0.7023, 0.5778], ["In", 0.4221, 0.7988, 0.3185], ["Ta", 0.7359, 0.4159, 0.7051], ["O", 0.5485, 0.461, 0.4375], ["O", 0.6326, 0.2007, 0.435], ["O", 0.5341, 0.9216, 0.4963], ["O", 0.1006, 0.213, 0.5117], ["O", 0.0816, 0.4, 0.7751], ["In", 0.1432, 0.6205, 0.5913], ["O", 0.3084, 0.6024, 0.6347], ["O", 0.2203, 0.3238, 0.8704], ["In", 0.1193, 0.9201, 0.6211], ["Ta", 0.7178, 0.079, 0.4721], ["O", 0.1824, 0.6572, 0.8398], ["O", 0.8791, 0.8066, 0.5115], ["O", 0.3206, 0.1578, 0.4064], ["O", 0.9142, 0.5156, 0.3261], ["O", 0.7274, 0.7751, 0.8838], ["O", 0.6095, 0.5767, 0.5558], ["In", 0.6358, 0.3653, 0.4796], ["O", 0.0365, 0.3746, 0.3855], ["O", 0.0196, 0.5826, 0.22], ["O", 0.9775, 0.8455, 0.691], ["In", 0.7529, 0.9431, 0.8308], ["O", 0.3809, 0.4254, 0.7507], ["Ta", 0.7805, 0.9524, 0.6139], ["O", 0.835, 0.7777, 0.377], ["O", 0.0937, 0.2995, 0.6783], ["O", 0.6443, 0.1332, 0.5481], ["O", 0.4342, 0.228, 0.8004], ["O", 0.4149, 0.6414, 0.5156], ["In", 0.9761, 0.0002, 0.738], ["O", 0.3533, 0.6974, 0.7449], ["O", 0.9844, 0.0329, 0.5953], ["O", 0.7997, 0.0132, 0.5334], ["O", 0.5694, 0.6384, 0.6636], ["O", 0.9122, 0.592, 0.8644], ["In", 0.1368, 0.2614, 0.6008], ["O", 0.7703, 0.9075, 0.6908], ["In", 0.4338, 0.2533, 0.6004], ["O", 0.935, 0.0791, 0.8736], ["O", 0.8227, 0.5813, 0.4778], ["O", 0.3135, 0.9163, 0.4601], ["In", 0.0873, 0.3871, 0.4773], ["O", 0.5598, 0.2927, 0.334], ["Ta", 0.739, 0.889, 0.371], ["O", 0.8869, 0.0491, 0.3299], ["O", 0.8651, 0.268, 0.4884], ["O", 0.3865, 0.0417, 0.6011], ["O", 0.2364, 0.1402, 0.6517], ["Ta", 0.614, 0.1647, 0.3538], ["In", 0.2528, 0.4844, 0.7142], ["O", 0.1553, 0.0091, 0.538], ["O", 0.3198, 0.1264, 0.2754], ["O", 0.1394, 0.1586, 0.7783], ["O", 0.6607, 0.0167, 0.3942], ["O", 0.515, 0.9425, 0.6604], ["O", 0.7829, 0.2354, 0.3155], ["Ta", 0.3548, 0.8445, 0.7035], ["O", 0.0667, 0.9633, 0.4438], ["O", 0.8166, 0.1356, 0.6339], ["O", 0.369, 0.9725, 0.7546], ["In", 0.4143, 0.3954, 0.835], ["O", 0.9593, 0.3446, 0.8665], ["O", 0.4357, 0.5079, 0.3449], ["O", 0.8609, 0.0244, 0.4412], ["O", 0.3573, 0.3995, 0.5941], ["O", 0.5863, 0.8299, 0.5903], ["O", 0.3211, 0.8021, 0.5581], ["O", 0.6168, 0.8248, 0.3116], ["O", 0.7064, 0.3743, 0.2317], ["O", 0.1944, 0.785, 0.6608], ["O", 0.4666, 0.0064, 0.3193], ["O", 0.9009, 0.4932, 0.7598], ["In", 0.1145, 0.5916, 0.364], ["O", 0.6575, 0.2463, 0.8701], ["Ta", 0.7546, 0.7126, 0.6925], ["Ta", 0.8865, 0.4267, 0.2609], ["O", 0.3415, 0.6974, 0.401], ["O", 0.7293, 0.4181, 0.5593], ["Ta", 0.001, 0.51, 0.8267], ["O", 0.6089, 0.4646, 0.8713], ["O", 0.1686, 0.2521, 0.3186], ["O", 0.6044, 0.7539, 0.4233], ["O", 0.8701, 0.3996, 0.6576], ["O", 0.7047, 0.5554, 0.7468], ["O", 0.8789, 0.1133, 0.7729], ["O", 0.2768, 0.4315, 0.4439], ["O", 0.5436, 0.3154, 0.6757], ["Ta", 0.9321, 0.7552, 0.4355], ["In", 0.3686, 0.2936, 0.3402], ["In", 0.5511, 0.1267, 0.8028], ["O", 0.696, 0.236, 0.7378], ["O", 0.0591, 0.406, 0.5701], ["Ta", 0.3424, 0.7521, 0.4777], ["Ta", 0.0522, 0.2417, 0.8336], ["O", 0.465, 0.6118, 0.8546], ["O", 0.0637, 0.721, 0.4071], ["In", 0.772, 0.6409, 0.832], ["In", 0.3343, 0.2223, 0.7282], ["In", 0.3889, 0.74, 0.8315], ["O", 0.4304, 0.2163, 0.5135], ["Ta", 0.2795, 0.0621, 0.4719], ["O", 0.1556, 0.6072, 0.4904], ["O", 0.5619, 0.9371, 0.8266], ["In", 0.8993, 0.2588, 0.7122], ["Ta", 0.4945, 0.9632, 0.58], ["H", 0.2206, 0.0656, 0.2692], ["H", 0.1114, 0.6391, 0.2394], ["H", 0.3598, 0.0676, 0.2874], ["H", 0.6318, 0.3517, 0.2586], ["H", 0.5441, 0.6583, 0.8804], ["H", 0.6326, 0.3879, 0.8729], ["H", 0.7472, 0.2546, 0.8788], ["H", 0.7858, 0.8156, 0.9167]]}, "definitions": "The barrier for holes is the channel's valence edge less the insulator's, and that for electrons is the insulator's conduction edge less the channel's. By our own rule, the glass's valence edge passes over one filled level for every 20 anions, which in oxides usually puts it 0.2 to 0.7 eV under the highest, and with nitrogen can put it further. Its conduction edge passes over up to as many empty levels that are spread over fewer than ten atoms.", "run_times": ["r²SCAN and HSE06 on the channel in our DFT code, 2 runs (3 to 12 atoms): 8 to 30 s each on 16 vCPUs (AMD EPYC, Intel Xeon).", "melt, quench and vibrations of the glass with PET-MAD, 6 runs (108 atoms): 1,815 to 2,124 s each on 4 vCPUs (AMD EPYC).", "r²SCAN relaxation of the glass in our DFT code, 6 runs (108 atoms): 241 to 476 s each on 16 vCPUs (AMD EPYC).", "levels of the glass in our DFT code, once with HSE06 and twice with dielectric-dependent PBE0, 6 runs (108 atoms): 308 to 527 s each on 16 vCPUs (AMD EPYC, Intel Xeon).", "melt and quench of the film with PET-MAD, 16 runs (126 atoms): 1,960 to 2,379 s each on 4 vCPUs (AMD EPYC).", "relaxation of the sheet on the film with PET-MAD and D3, 16 runs (162 atoms): 306 to 633 s each on 4 vCPUs (AMD EPYC, Intel Xeon).", "r²SCAN+rVV10 relaxation of the stack in our DFT code, 16 runs (162 atoms): 56 to 187 s each on 16 vCPUs (AMD EPYC, Intel Xeon)."]}